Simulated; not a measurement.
{"formula": "Zn2InCr3S8", "space_group": "R-3m", "property": "refractive index and optical absorption", "method": {"name": "r²SCAN by independent particles, moved to HSE06's gap, without excitons, local fields, phonons or spin–orbit coupling", "program": "dft", "known_error": "We have no test on magnets, and in our tests on 54 other crystals with direct gaps over 1.2 eV, it missed the refractive index measured below the gap by 3% on average."}, "notes": ["In a magnet one shift for all transitions is crude, and those within an ion's own shell, which colour many such crystals, are missing.", "Spin–orbit coupling, which is left out, may change the gap and this spectrum.", "HSE06 can open a false gap in a magnetic chalcogenide, pnictide or intermetallic compound of V, Cr, Fe, Co or Ni that is really a metal, or make a real gap far too wide: in one of our tests three times the measured one.", "The onsets share the error of HSE06's gap. In our tests on 44 magnetic insulators of 3d metals, HSE06 missed the measured gap, mostly an edge of absorption, by 0.7 eV on average, and was usually too wide.", "The remaining notes are on the crystal's structure and ground state.", "r²SCAN can choose the wrong magnetic order, or give one to a crystal that really has none."], "caution": "The crystal's structure or ground state is in some doubt; see the notes after the results.", "structure": {"cell": {"a": 7.165, "c": 17.744}, "sites": [["Zn", "6c", 0, 0, 0.3758], ["In", "3a", 0, 0, 0], ["Cr", "9d", 0.5, 0, 0.5], ["S", "6c", 0, 0, 0.2409], ["S", "18h", 0.1593, 0.8407, 0.0922]], "relaxed_in": "r²SCAN", "starting_structure": "a calculated one, made by putting other elements into a structure from the Materials Project or the Crystallography Open Database and relaxing it with the learned potential PET-OMat"}, "values": {"refractive_index_at_long_wavelengths": 2.7, "electronic_permittivity": 7.28, "refractive_index_at_589_nm": 2.95, "refractive_index_at_589_nm_by_polarisation": {"across c": 2.97, "along c": 2.92}, "birefringence_at_long_wavelengths": 0.032, "birefringence_at_589_nm": 0.044, "abbe_number": null, "onset_of_direct_absorption_at_1_per_μm_eV": 2.73, "onset_above_band_gap_eV": 0.23, "onset_of_direct_absorption_at_10_per_μm_eV": 2.84, "direct_absorption_at_589_nm_per_μm": 0, "efficiency_of_an_ideal_solar_cell_0.5_μm_thick_by_direct_absorption_percent": 7.8}, "ground_state": {"method": "r²SCAN", "program": "dft", "energy_above_hull_meV_per_atom": 22, "magnetic_order": "antiferromagnetic"}, "notes_on_the_results": {"notes": ["Every transition is moved up by 0.75 eV, which makes the least direct gap 2.49 eV, as in HSE06. That is also its band gap.", "The transition across r²SCAN's least direct gap is forbidden or nearly so: its Kane energy 2|p|²/m is under 0.01 eV. The first transition at that point whose mean Kane energy is 1 eV or more lies 0.66 eV higher.", "Up to 9 eV, the mean ε₂, smoothed, has peaks of 7.7 at 3.6 eV, 8.6 at 4.1 eV and 8.6 at 5.6 eV.", "The mean index rises by 0.2920 from 656 to 486 nm, for an Abbe number of 6.7, which doesn't count, since the crystal absorbs at or near those wavelengths.", "Sunlight (AM1.5G) offers 6.3 mA/cm² above the band gap of 2.49 eV, of which a film 500 nm thick on a mirror, with no reflection at its front, absorbs 3.9. With only the radiative loss of a perfect absorber with that gap, a film's efficiency would be 7.8%.", "The remaining notes are on the crystal's structure and ground state.", "Without a U, the gap in r²SCAN of a compound with moments on an open d shell can be several times too narrow."]}, "run_times": {"this_property": ["HSE06 single point with band energies (28 atoms, 16 k-points, bands at 3 k-points, spin-polarised): 61 s on 16 vCPUs (AMD EPYC).", "r²SCAN single point with independent-particle optics, 2 runs (28 atoms, 98 k-points, spin-polarised): 30 s (1 k-point for the optics, 74 empty bands) and 13 min (133 empty bands) on 16 vCPUs (AMD EPYC).", "Together these used 3.8 vCPU-hours."]}}